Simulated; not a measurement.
{"formula": "Ba5LaS6", "space_group": "C2/m", "property": "orbital make-up of the electronic states", "method": {"name": "r²SCAN+rVV10, with Löwdin's projections of the states", "program": "our DFT code", "known_error": "In our tests on 61 crystals, our DFT code and VASP agreed within 0.05 eV on a centre and 1 point on a share nine times in ten, but another choice of orbitals often changes a share by 10 to 60% of itself, and typically moves a centre by 0.1 eV, or by 0.3 for an early metal's d and 0.7 for a metal's p."}, "notes": ["Our DFT code projects the states on free atoms' orbitals, made orthogonal by Löwdin's method, and our own script averages over energy, so counts and shares are approximate.", "A shell's centre is the mean energy of the middle 80% of its filled states, over all its element's atoms, and its marks are the means around their 10% and 90% points. Its count includes its share of the bonds, so a formally empty shell has one too.", "Energies are from the Fermi level, and states are counted down to −12 eV, or −17 for Ba 5p, La 5d and S 3p. A shell may have gaps between its marks, so its centre is a mean and needn't be a level. Weight in a distant band can pull a mark far out, and the centre too.", "Densities of states are of both spins, and are converged to about 5%, except beside narrow peaks and in dips. Those at the Fermi level are averaged over about 0.1 eV, so beside a steep edge they take in its tail.", "The rest of the states lies in shells that aren't named, such as most elements' outer s, or in no orbital, as between the atoms. Most metals' empty p shells aren't projected on, so their neighbours' counts and shares take in part of that weight.", "The empty d shell of Ba is projected on for the shares, and not for the counts.", "The d shells of Ba and La are wide enough to take in part of the neighbours' states, so their weight in the filled states and at the Fermi level can be too high.", "The f shell of La is empty in the free atom, so its count is mixed in from other states, and its weight in the filled states and at the Fermi level depends much on the projection.", "These states are calculated without spin–orbit coupling, which would split Ba 5p."], "structure": {"cell": {"a": 7.705, "b": 13.321, "c": 7.686, "beta": 109.51}, "sites": [["Ba", "2a", 0, 0, 0], ["Ba", "4g", 0, 0.3302, 0], ["Ba", "4h", 0, 0.166, 0.5], ["La", "2d", 0, 0.5, 0.5], ["S", "4i", 0.2662, 0, 0.7405], ["S", "8j", 0.2368, 0.3425, 0.7382]], "relaxed_in": "r²SCAN+rVV10", "starting_structure": "a calculated one from the Alexandria database"}, "values": {"filled_shells": {"Ba 5p": {"electrons_per_atom": 6.0, "centre_eV": -14.25, "lower_mark_eV": -15.0, "upper_mark_eV": -13.0}, "La 5d": {"electrons_per_atom": 1.9, "centre_eV": null, "lower_mark_eV": null, "upper_mark_eV": -1.0}, "La 4f": {"electrons_per_atom": 0.2, "centre_eV": -3.44, "lower_mark_eV": -4.0, "upper_mark_eV": -2.0}, "S 3p": {"electrons_per_atom": 5.3, "centre_eV": -3.8, "lower_mark_eV": -4.5, "upper_mark_eV": -3.3}}, "states_at_the_fermi_level_per_eV_per_atom": 0.23, "mean_states_per_eV_per_atom_in_ranges_from_the_fermi_level": {"−1.5 to 0 eV": 0.056, "−0.3 to 0 eV": 0.19, "0 to 0.3 eV": 0.28, "0 to 1.5 eV": 1.06}, "shares_at_the_fermi_level_percent": {"Ba 5d": 71, "La 5d": 18, "S 3p": 5, "La 4f": 2, "the rest": 4}, "states_at_the_fermi_level_per_eV_per_atom_of_its_element": {"Ba 5d": 0.39, "La 5d": 0.5, "La 4f": 0.069, "S 3p": 0.022}}, "ground_state": {"method": "r²SCAN+rVV10", "program": "our DFT code", "energy_above_hull_meV_per_atom": 18, "magnetic_order": "none"}, "notes_on_the_results": {"notes": ["Part of La 5d lies far down, among the s bands, which pull its lower mark down to −13.0 eV, and can pull its centre too, which comes out at −4.61 eV, so neither is given as a value.", "Within 1.5 eV of the Fermi level the density of states, per eV and atom and averaged over about 0.1 eV, is highest (4.00) at +1.35 eV. It stays above half of that from +1.23 to +1.48 eV. Unaveraged, it is under 0.002, as in a gap or a very light band, from about −3.00 to −0.60 eV.", "The remaining notes are on the crystal's structure and ground state.", "The ground state's Fermi level lies about 0.6 eV above a gap of about 2.4 eV, with 1 electron between them for every 12 atoms."]}, "run_times": {"this_property": ["Our DFT code, r²SCAN+rVV10 single point with density of states, 2 runs (12 atoms, 180 k-points, 1,089-point k-mesh for the density of states): 58 to 70 s each on 16 vCPUs (AMD EPYC).", "Of these, the runs added for the analysis of the shells (methods run: r²SCAN+rVV10) used 15 vCPU-minutes.", "Of these, the runs added for the analysis of the Fermi level (methods run: r²SCAN+rVV10) used 19 vCPU-minutes.", "A calculation may also rest on runs that weren't added for it."]}}